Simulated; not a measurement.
{"formula": "ZnIn2SnP4", "space_group": "I-42m", "property": "point defect", "of": {"defect": "Sn on In's site"}, "method": {"name": "r²SCAN supercell at one k-point, searched from several starting structures in PBEsol, corrected for its size, and set against HSE06's band edges", "program": "VASP 6.6.1, with our DFT code for the band edges and the permittivity, and pydefect 0.10.1 for the correction", "known_error": "This sort of defect wasn't checked systematically, but donors' levels deeper than 0.1 eV were 0.4 eV from measured ones on average, and anion vacancies' 0.6 eV; formation energies were 0.5 eV off for Schottky and Frenkel pairs, nearly all in halides, and a like calculation of neutral oxygen vacancies was 0.8 eV off."}, "notes": ["Charges from +1 to −1 were calculated, in a supercell of 48 atoms whose images lie 10.8 Å apart. There, at one mean-value k-point, away from Γ, VASP relaxed nine defect structures with PBEsol, and then, with r²SCAN, the best at each charge that the defect held. A relaxation stops, often at its first step in the second functional, once it is predicted to gain under 4 meV more in the first or 8 meV in the second, and that gain is counted. One that runs out of steps may have up to 50 meV left. The size correction (after Kumagai and Oba) uses a static permittivity of 12.8.", "Only the nearest neighbours are listed, so longer bonds may be left out."], "caution": "Some of these results are doubtful; see the notes after them.", "values": {"host_band_gap_eV": 1.46, "stable_charges": [1, 0], "transition_levels": [{"charges": "+1/0", "above_valence_band_eV": 1.45, "below_conduction_band_eV": 0.01, "kind": "shallow donor"}], "formation_energy_with_fermi_level_at_valence_band_top_eV": {"+1": -0.76, "0": 0.69}, "formation_energy_with_fermi_level_in_mid_gap_eV": -0.03, "growth_for_these_energies": {"favours_the_defect": "most", "chemical_potentials_from_elements_at_0_K_eV": {"Sn": 0.0, "In": -0.65}, "in_equilibrium_with": ["the phases into which the crystal would decompose, in its place", "solid InP from the Materials Project", "solid SnP from our own calculations"]}, "opposite_growth": {"chemical_potentials_from_elements_at_0_K_eV": {"Sn": -0.1, "In": -0.36}, "in_equilibrium_with": ["the phases into which the crystal would decompose, in its place", "solid InP from the Materials Project", "solid ZnSnP₂ from the Materials Project", "solid ZnP₂ from the Materials Project", "solid Zn₃P₂ from the Materials Project"], "adds_to_formation_energy_eV": 0.4}}, "structure": {"cell": {"a": 5.775, "c": 11.587}, "sites": [["Zn", "2a", 0, 0, 0], ["In", "4d", 0, 0.5, 0.25], ["Sn", "2b", 0, 0, 0.5], ["P", "8i", 0.2401, 0.2401, 0.1189]], "relaxed_in": "r²SCAN", "starting_structure": "a calculated one, made by putting other elements into a structure from the Materials Project or the Crystallography Open Database and relaxing it with the learned potential PET-OMat"}, "ground_state": {"method": "r²SCAN", "program": "our DFT code", "energy_above_hull_meV_per_atom": 8, "magnetic_order": "none"}, "notes_on_the_results": {"notes": ["Aligned by the mean electrostatic potential, HSE06's valence-band top lies 0.26 eV below r²SCAN's, and its conduction-band bottom 0.12 eV above r²SCAN's, whose gap is 1.08 eV with the supercell's settings. These values leave out spin–orbit coupling, which narrows the ground state's gap by 0.03 eV. Unless it is said below, a deep level stays put while those edges move, so its depth changes by that edge's shift.", "The level (+1/0) is shallow: no deeper state of its electron was found by a search that began in PBEsol, and a hydrogen-like model with a calculated band mass of 0.11 free-electron masses binds it by under 0.01 eV.", "At a charge of +1, it has 4 P at 2.53 Å, where In had 4 P at 2.55 Å.", "These energies put the crystal 8 meV per atom above its competing phases of other formulas, which is within the functional's error, so it is taken as level with them, which narrows the chemical potentials' range or fixes them.", "With the Fermi level at the valence-band top, the formation energy is 3.15 eV at a charge of −1. By these runs that charge is never stable, and in a larger cell the defect may not keep it.", "With the Fermi level less than 0.76 eV above the valence-band top its energy is below zero, so it would form until it had pushed the Fermi level back.", "The remaining notes are on the crystal's structure and ground state.", "At its size, the gap in r²SCAN is typically 20 to 40% too narrow, by our tests, and can be under half the real one."]}, "run_times": {"this_property": ["Our DFT code, r²SCAN single point (8 atoms, 75 k-points): 7 s on 4 vCPUs (AMD EPYC).", "Our DFT code, HSE06 single point with band energies (8 atoms, 75 k-points, bands at 3 k-points): 55 s on 16 vCPUs (AMD EPYC).", "Our DFT code, r²SCAN single point with band energies (8 atoms, 5×5×5 k-mesh, bands at 4 k-points): 8 s on 4 vCPUs (AMD EPYC).", "Our DFT code, r²SCAN DFPT Γ-point phonons, permittivity and Born charges with their ground state (8 atoms, 147 k-points, 8×8×8 k-mesh for the density and further k-points of its own for the field's response): 92 s on 16 vCPUs (AMD EPYC).", "pydefect, finite-size charge corrections, 10 runs: 2 to 3 s each on 4 vCPUs (AMD EPYC), summing to 24 s.", "Its runs, timed or not, include those on the perfect crystal, and any on an element, but not those behind its hull of competing phases."]}}